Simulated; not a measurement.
{"formula": "Cr2Al", "space_group": "I4/mmm", "property": "magnetocrystalline anisotropy and orbital moments", "method": {"name": "r²SCAN with spin–orbit coupling, in the projected form, by second variation, summed by tetrahedra", "program": "dft", "known_error": "On 20 ferromagnetic metals in our tests, given their measured structures and orders, it had the measured easy direction for 16 and the anisotropy constant within a factor of two for 10, but another order can reverse its sign. r²SCAN has no unique form for spins that can tilt. On 60 random magnets with small cells, in the DFT code but with smearing, older PAW data and coarser k-meshes, the spin–orbit part in its multicollinear form, which we trust less, differed from the projected form's by a median of 21%, and had the other sign for 6. In the projected form, second variation came within 10% of self-consistent runs for 56 of the 58 of those that had both."}, "notes": ["In the calculated order, spins are opposed in all of the Cr–Cr pairs at 2.51 Å and in none at 3.01 Å. The real crystal's pattern can be another.", "The anisotropy is for 0 K, and includes the dipolar energy. We haven't tested the orbital moments against measurements.", "The remaining notes are on the crystal's structure and ground state.", "r²SCAN can give a metal moments that are too large, or that the real one lacks, and can choose the wrong order."], "values": {"anisotropy_constant_MJ_per_m3": 0.11, "anisotropy_energy_meV_per_magnetic_atom": 0.013, "easy_axis": "c", "direction_is_clear_of_the_k_point_error": true, "orbital_moments_μB": {"spins along c": {"Cr": -0.008}, "spins along a": {"Cr": -0.006}}}, "structure": {"cell": {"a": 3.01, "c": 8.852}, "sites": [["Cr", "4e", 0, 0, 0.3253], ["Al", "2a", 0, 0, 0]], "relaxed_in": "r²SCAN", "starting_structure": "a calculated one from the Materials Project"}, "measured": ["The measured direction of the moments is in the basal plane, at 298 K, by neutron diffraction, on a powder (Zhao et al., arXiv:2201.07356, 2022).", "A measured direction is that of the real order, which may not be the calculated one, and can change with temperature."], "ground_state": {"method": "r²SCAN", "program": "dft", "energy_above_hull_meV_per_atom": null, "magnetic_order": "antiferromagnetic"}, "notes_on_the_results": {"notes": ["Spin–orbit coupling is added to the collinear state by second variation. In r²SCAN the spin moments within atomic spheres are Cr ±2.38, Al ±0.08 μB.", "The easy axis is c. Spins at right angles to it, along a, cost 0.0132 meV per magnetic atom more, so K = 0.105 MJ/m³, to within about 0.006 from the k-points and how they are summed.", "In meV per magnetic atom, the energy along a less that along c is made of +0.041 from spin–orbit coupling in second variation with smearing, +0.002 from removing the smearing and −0.029 from the dipolar fields between the atoms (without a sample's shape). Half the change in each element's spin–orbit energy is Cr +0.041, Al +0.000. That splits what two elements cause together equally between them, and would add up to the first part if second order were exact.", "Orbital moments are means over a site's atoms, projected on orthogonalised (Löwdin) atomic orbitals, in second variation, and positive where parallel to the atom's spin.", "The dipolar part is summed over the spin density of the run without spin–orbit coupling. It leaves out each atom's field on itself, taking an atom to be all the points that lie nearest to it. With touching spheres as the atoms, it would be −0.028 meV per magnetic atom, in place of −0.029.", "In its projected form, r²SCAN sees the spin density only along the direction that is being tested, so a tilt of the spins away from that direction has no exchange field.", "The finest k-mesh has 3,456 points. The directions' energies are summed on it by tetrahedra, which have no smearing but converge more slowly with the k-mesh. The density, the spin and orbital moments and the elements' shares have a Gaussian smearing of 0.1 eV. The PAW data and the cutoff, of 528 eV, are the defaults of the DFT code.", "The remaining notes are on the crystal's structure and ground state.", "The energy above the hull isn't given."]}, "run_times": {"this_property": ["r²SCAN single point (6 atoms, 432 k-points, spin-polarised): 7 s on 4 vCPUs (Intel Xeon).", "NumPy and SciPy, dipolar sum over the spin density: 2 s on 4 vCPUs (Intel Xeon).", "r²SCAN single point with force-theorem magnetic anisotropy, continued from the converged state (6 atoms, 432 k-points, 3,456-point k-mesh for the non-self-consistent bands, spin-polarised): 76 s on 4 vCPUs (Intel Xeon).", "Together these used 5.7 vCPU-minutes."]}}